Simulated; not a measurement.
{"formula": "Cs2V4O9", "space_group": "P4_2/m", "property": "lattice thermal conductivity", "of": {"temperature_K": 600}, "method": {"name": "the phonons' Boltzmann equation with three-phonon, four-phonon and isotope scattering but none by spins, and wave-like tunnelling between branches, on forces from r²SCAN+U", "program": "The DFT code, phono3py 4.13 and FourPhonon 1.3, with our own scripts for the force constants", "known_error": "In our test of r²SCAN near 300 K on 7 crystals with such strongly damped phonons, it was typically a factor of 1.4 from the measured value, and mostly too low. None of those was a metal or a magnet, or held hydrogen."}, "notes": ["The crystal is taken as perfectly ordered, and any mixing of its elements on one kind of site, as in a solid solution, would usually lower the conductivity, and greatly if their masses differ widely.", "The conductivity is a mean over directions, for the perfect lattice as it is at 0 K, whether or not that survives to this temperature.", "The force constants were fitted to the forces in 24 randomly displaced supercells, with Born charges found by perturbation theory with PBEsol+U, on the crystal as relaxed in that, with a U of 2.4 eV on V.", "The forces are those of the antiferromagnetic state that was calculated, at 0 K. Heat that the spins carry is left out, and so is their scattering of phonons. That scattering would lower the lattice's part, above all where the spins are disordered. In our test at 300 K, MnF₂, MnO and MnTe, and NiO and Fe₂O₃ with a U, came out at 0.7 to 1.4 times their measured conductivities, but Cr₂O₃ at 3.4 times.", "The strongest bonds set the cubic forces' share, which says little of a loosely held atom.", "The carriers' medians are weighted by the heat that each mode carries, and that of the free path needn't be the product of the other two. These medians follow whichever modes still carry the heat, so more scattering can raise them.", "The carriers' speed along a direction is only its part that way, and the figures that name no direction are of the mean.", "Branches are counted from the lowest at each wavevector.", "The phonons' mesh has 147 wavevectors, and a listed mode's share of the heat is that of all its equivalent wavevectors together. The modes nearest Γ also stand for the longer waves that the mesh misses, so their shares, and those of the lowest frequencies, depend on the mesh. The four-phonon rates are sampled at random, so the lifetime and share of a mode that is scattered mostly that way can be far off.", "Tunnelling between branches is in the conductivity, and is left out of the shares of the heat and of the medians.", "An element's sites are numbered in the order in which the structure lists them.", "The heat capacity and the diffusivity too are the vibrations' alone.", "Wavevectors q are in the reciprocal axes of the conventional cell.", "The remaining notes are on the crystal's structure and ground state.", "r²SCAN+U can choose the wrong magnetic order, or give one to a crystal that really has none.", "A U can give moments to a compound with one d electron that really has none, as it does the metal SrVO₃, and VO₂, whose ions really pair."], "caution": "Some of these results are doubtful; see the notes after them.", "structure": {"cell": {"a": 5.731, "c": 15.281}, "sites": [["Cs", "4j", 0.2516, 0.2707, 0], ["V", "8k", 0.1426, 0.2897, 0.2983], ["O", "2e", 0, 0, 0.25], ["O", "8k", 0.1849, 0.621, 0.2828], ["O", "8k", 0.2149, 0.2362, 0.3994]], "relaxed_in": "r²SCAN+U (U = 1 eV on V)", "starting_structure": "a calculated one from the Materials Project"}, "values": {"conductivity_W_per_m_K": 0.99, "conductivity_by_axis_W_per_m_K": {"a": 1.2, "b": 1.2, "c": 0.53}, "isotopically_pure_conductivity_W_per_m_K": 1.0, "conductivity_in_100_nm_grains_W_per_m_K": 0.94, "conductivity_by_axis_within_one_100_nm_grain_W_per_m_K": {"a": 1.2, "b": 1.2, "c": 0.49}, "frequency_below_which_heat_is_carried_in_100_nm_grains_cm-1": {"50%": 156, "90%": 575}, "percent_of_heat_by_the_lowest_three_branches_in_100_nm_grains": 25, "lattice_thermal_diffusivity_mm2_per_s": 0.44, "isochoric_heat_capacity_MJ_per_m3_K": 2.26, "heat_carriers": {"median_free_path_nm": 1.2, "median_speed_km_per_s": 1.8, "median_lifetime_ps": 0.69, "percent_of_heat_capacity_that_carries_half_the_heat": 6.1}, "heat_carriers_along_the_best_direction": {"median_speed_km_per_s": 1.4, "median_lifetime_ps": 0.6, "percent_of_heat_capacity_that_carries_half_the_heat": 4.4}, "heat_carriers_along_the_worst_direction": {"median_speed_km_per_s": 1.3, "median_lifetime_ps": 3.1, "percent_of_heat_capacity_that_carries_half_the_heat": 0.2}, "frequency_below_which_heat_is_carried_cm-1": {"50%": 89, "90%": 558}, "percent_of_heat_by_frequency_cm-1": {"0 to 100": 51, "100 to 200": 6, "200 to 300": 5, "300 to 400": 16, "400 to 500": 7, "500 to 600": 6, "600 to 700": 3, "over 700": 5}, "percent_of_heat_by_branch": {"1": 6, "2": 18, "3": 6, "4": 3, "5": 6, "6": 0, "7 to 90": 61}, "modes_that_carry_the_most_heat": [{"branch": 2, "at": "q = (1/7, 0, 0)", "equivalent_wavevectors": 4, "frequency_cm-1": 22, "speed_km_per_s": 2.8, "lifetime_ps": 20, "percent_of_heat": 11.2}, {"branch": 5, "at": "q = (0, 0, 1/3)", "equivalent_wavevectors": 2, "frequency_cm-1": 28, "speed_km_per_s": 3.7, "lifetime_ps": 10, "percent_of_heat": 4.6}, {"branch": 3, "at": "q = (1/7, 0, 0)", "equivalent_wavevectors": 4, "frequency_cm-1": 34, "speed_km_per_s": 3.1, "lifetime_ps": 5.2, "percent_of_heat": 3.6}, {"branch": 2, "at": "q = (1/7, 0, 1/3)", "equivalent_wavevectors": 8, "frequency_cm-1": 26, "speed_km_per_s": 2.1, "lifetime_ps": 4.5, "percent_of_heat": 2.4}, {"branch": 1, "at": "q = (1/7, 0, 1/3)", "equivalent_wavevectors": 8, "frequency_cm-1": 24, "speed_km_per_s": 1.9, "lifetime_ps": 3.1, "percent_of_heat": 1.4}, {"branch": 5, "at": "q = (1/7, 0, 1/3)", "equivalent_wavevectors": 8, "frequency_cm-1": 38, "speed_km_per_s": 1.9, "lifetime_ps": 2.3, "percent_of_heat": 1.0}, {"branch": 3, "at": "q = (1/7, 0, 1/3)", "equivalent_wavevectors": 8, "frequency_cm-1": 32, "speed_km_per_s": 2.2, "lifetime_ps": 2.4, "percent_of_heat": 1.0}, {"branch": 1, "at": "q = (1/7, 1/7, 1/3)", "equivalent_wavevectors": 8, "frequency_cm-1": 27, "speed_km_per_s": 1.6, "lifetime_ps": 3.4, "percent_of_heat": 0.9}], "heat_capacity_weighted_anharmonic_linewidth_percent_of_frequency": 7.1, "that_linewidth_without_four_phonon_scattering_percent": 4.3, "cubic_forces_at_classical_thermal_displacements_percent_of_harmonic": 23, "four_phonon_percent_of_heat_carrying_phonons_scattering": 24, "tunnelling_percent_of_conductivity": 40}, "ground_state": {"method": "r²SCAN+U", "program": "dft", "energy_above_hull_meV_per_atom": 0, "magnetic_order": "antiferromagnetic", "kind_of_order_is_decided_in_this_method": false}, "notes_on_the_results": {"notes": ["The conductivity would be 29% higher without four-phonon scattering, and unchanged in the relaxation-time approximation.", "Our own correction for the longest sound waves, which phono3py's mesh samples poorly, gives 7% of the conductivity.", "The grains' walls are taken to scatter every phonon. The conductivity in grains includes 0.40 W/(m K) of tunnelling, which was calculated again with the walls' scattering added to the modes' widths. The values by axis within one grain include tunnelling.", "Tunnelling isn't calculated again for the mean values without four-phonon scattering and with one isotope of each element, but is held at 0.40 W/(m K).", "By the fitted force constants, the lowest optical mode at Γ is 29 cm⁻¹, with 44% of its kinetic energy on V, 29% on O (15% on O2 and 10% on O3) and 27% on Cs; and the lowest mode of the waves that double the cell, at Z, is 16 cm⁻¹, moving the atoms mostly perpendicular to c, with 41% of its kinetic energy on Cs, 35% on V and 24% on O (12% on O2). Under 40 cm⁻¹ the fit can be off by tens of cm⁻¹, and can hide a weak instability. A mode can be low because its atoms are heavy, so these shares needn't show which atom is held most loosely.", "At 600 K its phonons are strongly damped. Heat then also shifts their frequencies, which is left out, and can change the value by a third or more.", "A separate calculation of its harmonic spectrum, by frozen waves, found no imaginary mode at its own wavevectors.", "The remaining notes are on the crystal's structure and ground state.", "The magnetic order is undecided, since the lowest states are too close to rank with confidence."]}, "run_times": {"this_property": ["Drawing of randomly displaced supercells: 6 s on 4 vCPUs (Intel Xeon).", "r²SCAN+U single point, 28 runs (spin-polarised): from 82 s (180 atoms, 2 k-points) to 8.5 min (300 atoms, 3 k-points) on 16 vCPUs (AMD EPYC), summing to 90 min.", "PBEsol+U single point, 2 runs (60 atoms, 8 k-points, spin-polarised): 23 to 33 s each on 4 vCPUs (AMD EPYC).", "PBEsol+U single point (60 atoms, 75 k-points, spin-polarised): 35 s on 16 vCPUs (AMD EPYC).", "PBEsol+U search for the lowest filling of the orbitals (60 atoms, 4 k-points, spin-polarised, light settings): 32 s on 4 vCPUs (AMD EPYC).", "PBEsol+U relaxation (60 atoms, 8 k-points, spin-polarised, 5 steps): 19 s on 16 vCPUs (AMD EPYC).", "PBEsol+U single point with band energies, 3 runs (60 atoms, 75 k-points, spin-polarised): from 49 s (bands at 18 k-points) to 2.0 min (bands at 53 k-points) on 16 vCPUs (AMD EPYC), summing to 4.7 min.", "PBEsol+U DFPT permittivity and Born charges with their ground state (60 atoms, 16 k-points, further k-points of its own for the field's response, spin-polarised): 88 s on 16 vCPUs (AMD EPYC).", "phono3py and FourPhonon, phonon Boltzmann transport with three-phonon scattering and randomly sampled four-phonon processes, after a fit of force constants to given forces (30 atoms, 147 three-phonon q-points): 4.0 min on 16 vCPUs (AMD EPYC).", "Together these used 27 vCPU-hours."]}}